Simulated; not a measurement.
{"formula": "Rb2CuVS4", "space_group": "Fddd", "property": "the band gap in the modified Becke–Johnson potential, a semilocal stand-in for a hybrid", "method": {"name": "the mBJ potential, starting from the crystal as relaxed in r²SCAN+rVV10", "program": "VASP 6.6.1", "run_in": "mBJ", "in_general": "Tran and Blaha's potential (2009) is made for gaps. It is self-consistent on the ground state's structure and magnetic order, without spin–orbit coupling. In our tests against measured gaps, it erred by 0.2 eV without bias for 29 common s–p semiconductors, where r²SCAN was 0.55 too low. mBJ averaged 0.7 too low for wide-gap insulators, 0.4 for empty d shells and 1.3 for copper(I). Open d shells can be far off. VASP gives the potential and its levels, and our own scripts find the band edges.", "caveats": ["The authors of mBJ fitted its two parameters to the measured band gaps of 23 solids, and this crystal may have been among them."]}, "values": {"band_gap_in_mBJ_in_eV": 1.62, "excess_of_the_least_direct_gap_over_the_band_gap_in_mBJ_in_eV": 0.19}, "structure": {"origin_choice": 2, "cell": {"a": 5.405, "b": 13.221, "c": 23.186}, "sites": [["Rb", "16g", 0.125, 0.125, 0.4462], ["Cu", "8a", 0.125, 0.125, 0.125], ["V", "8b", 0.125, 0.125, 0.625], ["S", "32h", 0.1073, 0.2801, 0.9286]], "relaxed_in": "r²SCAN+rVV10", "starting_structure": "a measured one from the Crystallography Open Database"}, "notes_on_the_results": {"notes": ["Band gap in mBJ, by VASP, on the structure that r²SCAN+rVV10 gave: 1.62 eV, indirect, from a point near k = (0.49, 0, 0.02) to a point near k = (0, 0, 0.71). The least direct gap is 1.81 eV, at a point near k = (0.49, 0, 0.02). Here k is in the reciprocal axes of the conventional cell.", "The potential's strength c, which follows from the cell's mean of |∇ρ|/ρ, is 1.31. Becke and Johnson's own potential has c = 1.", "Band gap in r²SCAN+rVV10 itself, by our DFT code in the ground state: 1.45 eV, indirect, from a point near k = (0.51, 0, 0.26) to a point near k = (0, 0, 0.5)."]}, "run_times": {"this_calculation": ["VASP, mBJ ground state and band-edge search (16 atoms, 20 k-points): 10 min on 16 vCPUs (AMD EPYC)."]}}